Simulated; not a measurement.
{"defect": "interstitial N", "place": "1.3 Å into the amorphous Si₃N₄ from interface 1, Si₃N₄ under SiO₂", "stack": "SiO₂ on Si₃N₄", "series": ["interstitial N in a stack of SiO₂ on Si₃N₄, by its depth at interface 1, Si₃N₄ under SiO₂"], "model": "The clean cell has 264 atoms and is 11.3 × 11.3 Å in the plane. It repeats 14 Å of amorphous Si₃N₄ and 12 Å of amorphous SiO₂, with no vacuum. The two glasses are one small, fully bonded network, of about 2.8 g/cm³ in the nitride and 2.3 in the oxide. 7% of the nitride's atoms are H, which its band edges and permittivity leave out. The cell is one of 48 networks that were annealed by switching bonds under a model of springs, with 11 H atoms on chosen sorts of site. The learned potential PET-MAD relaxed the lowest, and r²SCAN chose among eight for a low energy, a clean gap and a usual density. The cell was aged until 47 anneals and pushes with PET-MAD proposed nothing that r²SCAN put 0.01 eV lower. r²SCAN then relaxed its atoms and its period. A real interface has many local structures, and this is only one.", "method": "Plane-wave PAW DFT in our DFT code, with waves that fade out about a cutoff of 510 eV and end at 561, the one k-point (¼, ¼, ¼) and 0.01 eV of Gaussian smearing. The meta-GGA r²SCAN and the screened hybrid HSE06 each relaxed all the atoms, at a fixed lattice. The learned potential PET-MAD, which knows no charge, relaxed 76 starts near this site and proposed 18 forms. Rough neutral single points, and then the relaxed states' orbitals, suggested which charges could be stable with the Fermi level between about -1.6 and 5.1 eV on HSE06's scale below. No charge past ±4 was tried, nor past ±2 in a cell that differs from the clean one only by an O atom or an added H. r²SCAN relaxed the likeliest forms, and some that were built by rule, with the charge +3, +2, +1, 0, −1, −2 or −3. In each charge that it held, it also relaxed any new form among the lowest two that another learned potential found from those forms and 32 or more distortions. That search had two rounds, whose starts and forms are counted together, repeats included. The second had more and other distortions, and handed up to twice as many forms to r²SCAN. HSE06 relaxed the lowest of them and further starts, with the charge +1, 0 or −1. Each charge's lowest state was then solved again, in every functional, with a free spin and a search for lower electronic states. A charge counts only if it stays at the defect. Its periodic images are removed by this study's own solution of Komsa and Pasquarello's model, with a Gaussian charge and a fitted dipole between layers of calculated permittivity, lined up at the far atoms. As a check, HSE06 relaxed each state again in a cell of twice the area, without that search. A layer's band edges are calculated apart, in the same functional on a k-mesh, and lined up by the potential at its inner atoms. They are the bulk material's, and lack a thin layer's confinement, though a monolayer's are those of the lone sheet. A crystal's have r²SCAN's shift from spin–orbit coupling, which nothing else has, and a glass's lie in the tails of its bands. No energy has vibrations or temperature.", "known_errors": "Against 10 measured levels of dangling bonds at Si and SiC under SiO₂, HSE06 was 0.58 eV off on average (28% of the gap). That failed our check, as it did no better between like cases than predicting no change. On Si its +1/0 levels were on average 0.31 eV too low (28%), and its 0/−1 levels 0.13 eV too high (12%). On SiC those of a C adatom over a second-layer C, which may not be the measured centre, were 2.01 eV too high (62%). Against 46 measured levels of main-group defects in bulk crystals, placed in the middle of such stacks' channels, HSE06 gave a value for 43, and was 0.13 eV off on average (7% of the gap). That missed our marks, but beat predicting no change between like cases. Against 24 measured levels of transition metals placed likewise, HSE06 was 0.18 eV off on average (13% of the gap). That passed our check. Against 9 measured levels in insulators, which are less surely assigned, HSE06 gave a value for 7, and was 0.54 eV off on average (8% of the insulator's calculated gap), mostly too low. That missed our marks, but beat predicting no change between like cases. Against 36 measured valence offsets at insulators, HSE06 was 0.73 eV off on average (36% of their size), mostly too low. That missed our marks, but beat predicting no change between like cases. HSE06's isotropic hyperfine couplings were a median of 22% from 9 measured ones. That missed our marks, but beat predicting no change between like cases. This stack's HSE06 barrier for holes from amorphous Si₃N₄ into amorphous SiO₂, as a mean over its interfaces, is 0.28 eV (11%) under one laboratory's measurement. At the nitride's K centre (a dangling bond on Si with three N behind it), HSE06 had the neutral's spin on that Si, as measured, at 6 of 6 sites, and the measured negative U at 2 of 6 sites (with no value at 1). The mean of its two levels was 1.22 eV too low (27% of the gap). This is no independent check. A 4×4 k-mesh moved r²SCAN's formation energies of seven defects by up to 0.03 eV (about 1%) in a stack on Si that is 12 Å wide, and a Si vacancy's by 0.18 eV (about 5%) in one of 11 Å. The search for forms had one round unless the method says two, and it can miss a lower one, above all in a glass. After one round, a harder search put some charge over 0.1 eV lower in r²SCAN in 18 of 70 random defects, by 0.55 eV on average (19% of those formation energies) and up to 1.3. After two, a third round did so in 8 of 50 others, by 0.47 eV on average (23% of those formation energies) and up to 1.0. A state with fewer than two unpaired electrons had our DFT code's light search for lower electronic states, and its standard one lowered none of 180 such states. In 139 defects, VASP's r²SCAN levels on the same structures differed by 0.02 eV on average (0.8% of the first layer's HSE06 gap).", "notes": ["A level within about 1 eV of an edge of amorphous Si₃N₄ may be that of a carrier which the glass traps by itself, beside the defect."], "conventions": "Edges, levels and orbitals count from each functional's own valence edge of amorphous Si₃N₄, where that layer comes nearest to the defect. A formation energy has the Fermi level there, and exchanges atoms with N₂ molecules. Atoms keep their numbers in the clean stack. The near atoms' places count from the defect's centre, with z across the layers. Each is at its periodic image nearest that, so a bond may cross the cell's edge. An IAO charge is an atom's charge in our DFT code's intrinsic atomic orbitals. A distortion includes any shift of whole layers against each other, which so small a cell can exaggerate.", "band_edges_eV": {"HSE06": {"amorphous Si₃N₄": {"valence": 0.0, "conduction": 4.44}, "amorphous SiO₂": {"valence": -2.42, "conduction": 5.05}}, "HISS": {"amorphous Si₃N₄": {"valence": 0.0, "conduction": 5.27}, "amorphous SiO₂": {"valence": -2.64, "conduction": 5.9}}, "TASK": {"amorphous Si₃N₄": {"valence": 0.0, "conduction": 4.51}, "amorphous SiO₂": {"valence": -2.35, "conduction": 6.15}}, "r²SCAN": {"amorphous Si₃N₄": {"valence": 0.0, "conduction": 3.55}, "amorphous SiO₂": {"valence": -2.19, "conduction": 4.17}}}, "lowest held charges as the Fermi level rises through the gap of amorphous Si₃N₄": {"HSE06": ["+1", "0", "−1"], "HISS": ["+1", "0", "−1"], "TASK": ["+1", "0", "−1"]}, "charge_transition_levels": [{"charges": "+1/0", "eV": {"HSE06": 0.7, "HISS": 1.03, "TASK": 0.16, "r²SCAN": 0.05}, "against amorphous Si₃N₄": {"in the gap": ["HSE06", "HISS", "TASK", "r²SCAN"]}, "in_HSE06": {"both_charges_can_be_the_lowest": true, "mass_weighted_distortion_angstrom_root_u": 1.9, "from the edges of amorphous Si₃N₄, eV": {"over_valence": 0.7, "under_conduction": 3.74}, "from the edges of amorphous SiO₂, eV": {"over_valence": 3.12, "under_conduction": 4.35}, "at the fixed atoms of charge +1": {"vertical_level_eV": 2.08, "relaxation_energy_eV": 1.38}, "at the fixed atoms of charge 0": {"vertical_level_eV": -0.27}, "eV in a cell of twice the area": 0.67}}, {"charges": "0/−1", "eV": {"HSE06": 2.68, "HISS": 3.22, "TASK": 2.1, "r²SCAN": 2.03}, "against amorphous Si₃N₄": {"in the gap": ["HSE06", "HISS", "TASK", "r²SCAN"]}, "in_HSE06": {"both_charges_can_be_the_lowest": true, "mass_weighted_distortion_angstrom_root_u": 3.3, "note": "The two charges differ in their bonds, so the distortion and any relaxation energy include that rebonding, which may have a barrier.", "from the edges of amorphous Si₃N₄, eV": {"over_valence": 2.68, "under_conduction": 1.76}, "from the edges of amorphous SiO₂, eV": {"over_valence": 5.1, "under_conduction": 2.37}, "at the fixed atoms of charge 0": {"vertical_level_eV": 3.98, "relaxation_energy_eV": 1.29}, "at the fixed atoms of charge −1": {"vertical_level_eV": 1.0, "relaxation_energy_eV": 1.69}, "eV in a cell of twice the area": 2.73}}], "U = E(q+1) + E(q−1) − 2E(q), in eV, by q": {"0": {"HSE06": 1.98, "HISS": 2.19, "TASK": 1.94, "r²SCAN": 1.97}}, "charge_states": [{"charge": "+1", "formation_energy_eV": {"HSE06": 1.81, "HISS": 1.42, "r²SCAN": 2.36}, "in_HSE06": {"net_spin_moment_mu_B": 0, "atoms": [{"atom": "N265", "bonds_angstrom": {"N15": 1.23, "Si169": 1.809}, "bond_angles_degrees": [125.9], "iao_charge": -0.28}, {"atom": "N15", "bonds_angstrom": {"N265": 1.23, "Si127": 1.825, "Si161": 1.881}, "bond_angles_degrees": [107.2, 122.5, 129.8], "iao_charge": -0.31, "iao_charge_in_the_clean_stack": -1.1}, {"atom": "Si169", "bonds_angstrom": {"O210": 1.584, "O248": 1.613, "O213": 1.648, "N265": 1.809}, "bond_angles_degrees": [94.0, 99.5, 108.5, 110.6, 111.3, 127.7], "iao_charge": 1.77, "iao_charge_in_the_clean_stack": 1.76}], "new_bonds_angstrom": {"N15–N265": 1.23, "Si169–N265": 1.81}, "broken_bonds_angstrom": {"N15–Si169": 2.72}, "largest_move_of_a_host_atom_angstrom": {"within 5 Å": 0.83, "beyond": 0.22}, "localised_orbitals": [{"eV": 1.35, "spin": "both", "filling": 0.0, "share_on_the_near_atoms": 0.96, "largest_shares": {"N265": 0.47, "N15": 0.33}}], "included_correction_for_periodic_images_eV": 0.12, "near_atoms_angstrom": {"N265": [0.02, 0.09, 0.01], "N15": [-0.37, 0.67, -1.0], "Si169": [0.82, 0.85, 1.44], "Si127": [-0.48, -0.57, -2.34], "O210": [1.82, -0.31, 1.82], "O213": [1.58, 2.0, 0.54], "O248": [-0.29, 1.07, 2.59], "Si161": [-1.0, 2.43, -1.2], "N23": [-1.56, -1.8, -1.87], "O264": [-1.65, 2.64, 0.27], "O235": [-2.59, 0.28, 1.78], "N49": [1.11, -0.86, -2.86], "O255": [-0.69, -2.91, 1.13], "Si148": [2.74, -1.61, 1.74], "Si181": [-1.72, 0.51, 3.15], "N32": [2.17, -2.86, 0.69], "N5": [-0.72, 0.31, -3.78]}}, "change of HSE06's formation energy in a cell of twice the area, eV": 0.06, "higher_forms_without_the_electronic_search": {"r²SCAN": [{"eV_higher": 1.97, "net_spin_moment_mu_B": 0, "new_bonds_angstrom": {"Si181–N265": 1.82, "O248–N265": 1.28}, "broken_bonds_angstrom": {"Si181–O248": 2.55}}, {"eV_higher": 2.13, "net_spin_moment_mu_B": 0, "new_bonds_angstrom": {"Si102–N265": 1.82, "Si108–N265": 1.81, "O255–N265": 1.26}, "broken_bonds_angstrom": {"Si102–O255": 2.53, "Si108–O255": 2.64}}]}}, {"charge": "0", "formation_energy_eV": {"HSE06": 2.51, "HISS": 2.46, "r²SCAN": 2.41}, "in_HSE06": {"net_spin_moment_mu_B": 1, "atoms": [{"atom": "N265", "bonds_angstrom": {"N15": 1.341, "Si169": 1.713}, "bond_angles_degrees": [121.4], "iao_charge": -0.54}, {"atom": "N15", "bonds_angstrom": {"N265": 1.341, "Si127": 1.724, "Si161": 1.749}, "bond_angles_degrees": [100.4, 127.0, 131.9], "iao_charge": -0.6, "iao_charge_in_the_clean_stack": -1.1}, {"atom": "Si169", "bonds_angstrom": {"O210": 1.599, "O248": 1.643, "O213": 1.655, "N265": 1.713}, "bond_angles_degrees": [100.7, 106.0, 106.7, 108.9, 112.8, 120.8], "iao_charge": 1.75, "iao_charge_in_the_clean_stack": 1.76}], "new_bonds_angstrom": {"N15–N265": 1.34, "Si169–N265": 1.71}, "broken_bonds_angstrom": {"N15–Si169": 2.67}, "largest_move_of_a_host_atom_angstrom": {"within 5 Å": 0.88, "beyond": 0.21}, "hirshfeld_spins": {"N265": 0.55, "N15": 0.24}, "hyperfine_couplings_MHz": [{"atom": "N265", "isotope": "N-14", "isotropic": 27.5, "principal_values": [-6.0, -4.5, 92.9]}, {"atom": "N15", "isotope": "N-14", "isotropic": 7.6, "principal_values": [-6.9, -5.9, 35.5]}, {"atom": "Si169", "isotope": "Si-29", "isotropic": 23.7, "principal_values": [18.0, 26.3, 26.9]}, {"atom": "Si161", "isotope": "Si-29", "isotropic": 14.3, "principal_values": [10.1, 16.1, 16.6]}], "localised_orbitals": [{"eV": 0.19, "spin": "up", "filling": 1.0, "share_on_the_near_atoms": 0.89, "largest_shares": {"N265": 0.42, "N15": 0.34}}, {"eV": 3.38, "spin": "down", "filling": 0.0, "share_on_the_near_atoms": 0.93, "largest_shares": {"N265": 0.52, "N15": 0.22}}], "included_correction_for_periodic_images_eV": 0.0, "near_atoms_angstrom": {"N265": [0.0, 0.0, 0.0], "N15": [-0.41, 0.72, -1.05], "Si169": [0.77, 0.74, 1.34], "Si127": [-0.46, -0.5, -2.27], "O213": [1.6, 1.96, 0.59], "O210": [1.81, -0.34, 1.89], "O248": [-0.27, 1.06, 2.57], "Si161": [-1.01, 2.36, -1.19], "N23": [-1.56, -1.79, -1.89], "O264": [-1.68, 2.65, 0.27], "O235": [-2.62, 0.32, 1.8], "N49": [1.11, -0.87, -2.87], "O255": [-0.69, -2.95, 1.14], "Si181": [-1.7, 0.53, 3.13], "Si148": [2.74, -1.62, 1.75], "N32": [2.18, -2.88, 0.7], "N5": [-0.73, 0.3, -3.79]}}, "change of HSE06's formation energy in a cell of twice the area, eV": 0.03, "higher_forms_without_the_electronic_search": {"r²SCAN": [{"eV_higher": 1.25, "net_spin_moment_mu_B": 1, "new_bonds_angstrom": {"Si181–N265": 1.77, "O248–N265": 1.37}, "broken_bonds_angstrom": {"Si181–O248": 2.53}}, {"eV_higher": 1.71, "net_spin_moment_mu_B": 1, "new_bonds_angstrom": {"Si102–N265": 1.77, "Si108–N265": 1.76, "O255–N265": 1.32}, "broken_bonds_angstrom": {"Si102–O255": 2.44, "Si108–O255": 2.71}}, {"eV_higher": 2.12, "net_spin_moment_mu_B": 1, "new_bonds_angstrom": {"Si108–N265": 1.77, "O255–N265": 1.4}, "broken_bonds_angstrom": {"Si108–O255": 2.33}}]}}, {"charge": "−1", "formation_energy_eV": {"HSE06": 5.2, "HISS": 5.68, "r²SCAN": 4.44}, "in_HSE06": {"net_spin_moment_mu_B": 0, "atoms": [{"atom": "N265", "bonds_angstrom": {"N15": 1.505, "Si169": 1.671, "Si127": 1.881}, "bond_angles_degrees": [57.9, 108.2, 160.6], "iao_charge": -0.83}, {"atom": "N15", "bonds_angstrom": {"N265": 1.505, "Si161": 1.646, "Si127": 1.671}, "bond_angles_degrees": [72.5, 135.0, 135.8], "iao_charge": -0.82, "iao_charge_in_the_clean_stack": -1.1}, {"atom": "Si169", "bonds_angstrom": {"O210": 1.613, "O213": 1.662, "N265": 1.671, "O248": 1.678}, "bond_angles_degrees": [101.2, 105.3, 107.9, 112.6, 112.6, 117.1], "iao_charge": 1.73, "iao_charge_in_the_clean_stack": 1.76}], "new_bonds_angstrom": {"N15–N265": 1.5, "Si127–N265": 1.88, "Si169–N265": 1.67}, "broken_bonds_angstrom": {"N15–Si169": 2.57}, "largest_move_of_a_host_atom_angstrom": {"within 5 Å": 0.84, "beyond": 0.2}, "localised_orbitals": [{"eV": 1.71, "spin": "both", "filling": 1.0, "share_on_the_near_atoms": 0.94, "largest_shares": {"N265": 0.48, "N15": 0.3}}], "included_correction_for_periodic_images_eV": 0.13, "near_atoms_angstrom": {"N265": [0.06, -0.1, -0.21], "Si169": [0.75, 0.59, 1.14], "N15": [-0.2, 1.0, -1.21], "Si127": [-0.33, -0.46, -2.01], "O213": [1.62, 1.89, 0.58], "O248": [-0.27, 1.0, 2.41], "O210": [1.78, -0.4, 1.89], "Si161": [-1.04, 2.41, -1.2], "N23": [-1.56, -1.75, -1.86], "N49": [1.15, -0.87, -2.83], "O264": [-1.72, 2.69, 0.27], "O255": [-0.68, -2.94, 1.15], "O235": [-2.68, 0.35, 1.79], "Si181": [-1.68, 0.53, 3.06], "Si148": [2.75, -1.64, 1.75], "N32": [2.19, -2.91, 0.7], "N5": [-0.76, 0.24, -3.72]}}, "change of HSE06's formation energy in a cell of twice the area, eV": 0.08, "higher_forms_without_the_electronic_search": {"r²SCAN": [{"eV_higher": 0.49, "net_spin_moment_mu_B": 0, "new_bonds_angstrom": {"N5–N15": 1.49, "Si127–N265": 1.62, "Si169–N265": 1.63}, "broken_bonds_angstrom": {"N5–Si127": 2.52, "N15–Si169": 3.51}}, {"eV_higher": 1.1, "net_spin_moment_mu_B": 0, "new_bonds_angstrom": {"Si102–N265": 1.75, "Si108–N265": 1.73, "Si169–O255": 1.94, "O255–N265": 1.47}, "broken_bonds_angstrom": {"Si102–O255": 2.61, "Si108–O255": 2.79}}, {"eV_higher": 1.54, "net_spin_moment_mu_B": 0, "new_bonds_angstrom": {"Si181–N265": 1.66, "O248–N265": 1.52}, "broken_bonds_angstrom": {"Si181–O248": 2.55}}, {"eV_higher": 1.84, "net_spin_moment_mu_B": 0, "new_bonds_angstrom": {"Si108–N265": 1.68, "O255–N265": 1.61}}]}}], "to_add_to_HSE06's_formation_energies_eV": {"with N from amorphous Si₃N₄ that is in equilibrium with the element Si": 1.57}, "charges_tried_and_not_held": {"r²SCAN": {"+3": "a hole lay in the stack's own filled states, wholly or in part", "+2": "a hole lay in the stack's own filled states, wholly or in part"}}, "agreement_of_the_functionals": {"formation_energies_of_one_sign": "3 of 3"}, "run_times": ["r²SCAN relaxation in our DFT code (264 atoms): 37 s on 16 vCPUs (AMD EPYC).", "search of the defect's forms with the learned potential PET-MAD, 2 runs (265 atoms): 469 to 560 s each on 16 vCPUs (AMD EPYC).", "r²SCAN single point with a search for lower states in our DFT code (264 atoms): 89 s on 16 vCPUs (AMD EPYC).", "r²SCAN rough single points on the proposed forms in our DFT code, 4 runs (265 atoms): 30 to 128 s each on 16 vCPUs (AMD EPYC 9755).", "r²SCAN relaxation in our DFT code, 23 runs (264 to 265 atoms): 10 to 28 s each on one H100.", "relaxations with a learned potential, and not DFT, 6 runs (265 atoms): 8 to 15 s each on one shared H100.", "r²SCAN single point with a search for lower states in our DFT code, 3 runs (265 atoms): 10 to 16 s each on one H100.", "HSE06 relaxation in our DFT code (264 atoms): 22 s on one H200.", "HSE06 single point with a search for lower states in our DFT code (264 atoms): 29 s on one H200.", "HSE06 relaxation in our DFT code, 6 runs (265 to 529 atoms): 14 to 70 s each on one H100.", "HSE06 single point with a search for lower states in our DFT code, 7 runs (265 atoms): 28 to 63 s each on one H100.", "HISS single point with a search for lower states in our DFT code, 3 runs (265 atoms): 46 to 60 s each on one H100.", "HISS single point with a search for lower states in our DFT code (264 atoms): 62 s on one H200.", "TASK single point with a search for lower states in our DFT code, 3 runs (265 atoms): 15 to 19 s each on one H100.", "TASK single point with a search for lower states in our DFT code (264 atoms): 92 s on 16 vCPUs (AMD EPYC).", "HSE06 relaxation in our DFT code (528 atoms): 490 s on 60 vCPUs (Intel Xeon)."]}